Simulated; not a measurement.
{"formula": "BaMgAl", "space_group": "C2/m", "property": "magnetic ground state among collinear orders", "method": {"name": "r²SCAN", "program": "dft", "known_error": "On metals with no moment on V to Ni or in an f shell in our tests, it told rightly whether a magnet has a net moment or is an antiferromagnet in 4 of 7, gave moments to 7 of 18 that have no magnetic order, and made weak magnets' moments several times too large. Its competing phases and elements may have used any of our builds. Put on one zero, their energies agreed within 0.13 meV per atom in nine of ten, but about one magnetic run in fifty ended in another state."}, "notes": ["The moments are spins alone, and a site's is that within a sphere whose radius is about 0.4 of its atom's shortest bond."], "caution": "Some of these results are doubtful; see the notes after them.", "structure": {"cell": {"a": 14.144, "b": 4.469, "c": 6.545, "beta": 99.4}, "sites": [["Ba", "4i", 0.1185, 0, 0.3439], ["Mg", "4i", 0.4085, 0, 0.1407], ["Al", "4i", 0.2251, 0, 0.8839]], "relaxed_in": "r²SCAN", "starting_structure": "a calculated one from the Alexandria database"}, "values": {"magnetic_order": "ferromagnetic", "kind_of_order_is_decided_in_this_method": false, "net_moment_μB_per_formula_unit": 0.36, "magnetisation_T": 0.042, "site_moments_μB": {"Ba": 0.06, "Al": 0.07}, "spin_polarisation_at_fermi_level_percent": -3, "list_of_orders": [{"order": "parallel spins", "energy_meV_per_magnetic_atom": 0}, {"order": "no moments", "energy_meV_per_magnetic_atom": 6.8}]}, "ground_state": {"method": "r²SCAN", "program": "dft", "energy_above_hull_meV_per_atom": 90}, "notes_on_the_results": {"notes": ["By their coarse meshes of k-points, the list's energies can be several meV off.", "The polarisation is averaged over about 0.1 eV, and is negative since it favours the minority spin.", "The magnetic order is undecided, since the lowest states are too close to rank with confidence. One of them has no moments, and the values are for another. DFT often gives a metal weak moments that the real one lacks, so this one's may not be real.", "This is the lowest state found from seven collinear starts. The list's distances and energies, per Ba or Al atom, are from rougher runs with fewer k-points, on the structure relaxed from parallel spins. With the two compared states relaxed and with the full k-points, the best other state lies 3.8 meV per Ba or Al atom higher."]}}